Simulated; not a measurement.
{"formula": "La3FeAlS7", "space_group": "P6_3", "property": "a calculation that gave no result", "of": {"calculation": "a search for hops in a learned potential", "settings": {"ion": "S", "by": "interstitial"}}, "method": {"name": "a search for hops in a learned potential, for the crystal as relaxed in r²SCAN", "program": "UPET 0.3.1, and the DFT code"}, "notes": ["The remaining notes are on the crystal's structure and ground state.", "r²SCAN can choose the wrong magnetic order, or give one to a crystal that really has none."], "caution": "The crystal's structure or ground state is in some doubt; see the notes after the results.", "structure": {"cell": {"a": 10.193, "c": 6.088}, "sites": [["La", "6c", 0.1406, 0.3738, 0], ["Fe", "2a", 0, 0, 0.2927], ["Al", "2b", "1/3", "2/3", 0.4209], ["S", "2b", "1/3", "2/3", 0.7849], ["S", "6c", 0.0871, 0.2284, 0.5481], ["S", "6c", 0.1014, 0.5815, 0.2764]], "relaxed_in": "r²SCAN", "starting_structure": "a calculated one from the Materials Project"}, "ground_state": {"method": "r²SCAN", "program": "dft", "energy_above_hull_meV_per_atom": 0, "magnetic_order": "antiferromagnetic", "kind_of_order_is_decided_in_this_method": false}, "notes_on_the_results": {"notes": ["No barrier is given for interstitial S, since the learned potential PET-OMat lets the extra S bond to another, as a neutral atom would and an ion wouldn't, so it may have missed the ion's own hops. So DFT had no sound path to calculate. The search ran in the learned potential PET-OMat, in a supercell of 96 atoms that repeats every 11.9 Å, with the crystal's lattice held. The interstitial and its saddles were then relaxed again in a cell of 288 atoms (20.4 Å), whose energies are given. The potential has no notion of charge. In PET-OMat the perfect supercell is slightly unstable: relaxed from small random shifts, its atoms end up to 0.21 Å from their sites, and its energy falls by 1.3 meV per atom, or 0.12 eV in all. The hops are those of the distorted supercell, with one of each kind standing for the rest. The interstitial can rest in several forms. The lowest turned up only along one of the paths, and is at (0.01, 0.19, 0.34), with 1 Fe at 2.31 Å, 2 La at 2.83 to 2.89 Å and 1 S at 2.09 Å. Form A, which is 0.26 eV higher, is at (0.00, 0.19, 0.32), with 1 Fe at 2.33 Å, 2 La at 2.85 Å, 1 S at 2.09 Å and 1 more S at 2.80 Å. Form B, which is 0.38 eV higher, is a pair of S atoms 2.07 Å apart that share one S2 site. Form C, which is 0.47 eV higher, is a pair of S atoms 2.12 Å apart that share one S2 site. Form D, which is 0.57 eV higher, is a pair of S atoms 2.62 Å apart that share one S2 site (1 atom of Fe has moved 1.1 Å). Form E, which is 0.43 eV higher, is spread out, with 3 S atoms off their sites in place of 2, whose sites span 3.52 Å. Form G, which is 0.98 eV higher, is at (0.49, 0.05, 0.26), with 3 La at 2.83 to 2.99 Å, 1 S at 2.07 Å and 1 more S at 2.77 Å. Form F is 0.89 eV higher. Energies are counted from the interstitial's lowest form. The interstitial's lowest hops are one from form A to form E, in which 3 atoms move, but not in step, by 1.24, 0.89 and 0.77 Å, with its saddle at 0.51 eV; one from form A to form A, in which 2 atoms move together, by 2.14 and 1.55 Å, at 0.62 eV; one from form A to form D, in which 2 atoms move together, by 1.36 and 0.79 Å, at 0.66 eV in the smaller cell; one from form A to form B, in which 2 atoms move together, by 1.55 and 1.08 Å, at 0.68 eV; one from form B to form C, of 0.95 Å, at 0.79 eV. A saddle that is given only for the smaller cell couldn't be followed into the larger. Of 80 candidate hops, 24 were followed to a saddle, and 9 of those proved to be several hops in a row. The search dropped 2 of the 80 beforehand, for lying over about 5 eV halfway or for sliding to another resting place. As the potential relaxes them, without DFT, the hops that it followed to a saddle cross the crystal along c at 0.62 eV. That figure doesn't count as a value. Every barrier, place, length and energy here, but the perfect crystal's, comes from structures that the learned potential relaxed and DFT didn't. In the supercell the potential has 0.55 eV for the saddle that limits its own easiest path, and on the same structures, with no atom moved, a second potential, MACE-MPA-0, has 0.59 eV.", "The remaining notes are on the crystal's structure and ground state.", "The magnetic order is undecided, since the states that were compared may fill their orbitals differently.", "A distortion to a lower symmetry strains the crystal by up to 0.6% and shifts atoms by up to 0.04 Å, which is averaged out in the structure that is given.", "Without a U, the gap in r²SCAN of a compound with moments on an open d shell can be several times too narrow."]}, "run_times": {"this_calculation": ["The learned potential PET-OMat, relaxations and nudged elastic bands for an interstitial's hops, then single points of the smaller cell in MACE-MPA-0 (97 atoms, at least 24 paths, minima and saddles relaxed again with 289 atoms): 4.2 h on 16 vCPUs (AMD EPYC)."]}}